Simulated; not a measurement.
{"formula": "YAlO3", "space_group": "Pnma", "property": "relaxed structure and ground state", "method": {"name": "B3LYP", "program": "dft", "in_general": "The crystal is relaxed with density functional theory in a plane-wave PAW code, using B3LYP, a hybrid functional that was fitted to molecules, with a fifth of exact exchange, with spin. DFT starts from a learned potential's guess (PET-MAD or PET-OMat) where that lies near the starting structure, and from the starting structure too where the guess goes far. A few collinear magnetic orders are tried wherever a moment survives, and the relaxation keeps the starting symmetry unless such an order lowers it. All this is at 0 K, for perfectly ordered crystals, without zero-point energy, spin–orbit coupling, a Hubbard U or long-range dispersion forces. Here r²SCAN relaxes each crystal first and searches its magnetic orders. B3LYP then relaxes it again on a coarser k-mesh, and its energy is corrected to the usual mesh by the change that r²SCAN shows between the two. In HSE06, where we tested it, that leaves an error of about 2 meV per atom in an insulator, and up to 20 in a metal. Where both functionals give a crystal no moments and a gap of over 0.15 eV, and r²SCAN shows that the coarser mesh displaces its structure, that is corrected in the same way."}, "structure": {"cell": {"a": 5.377, "b": 7.415, "c": 5.207}, "sites": [["Y", "4c", 0.0557, 0.25, 0.4874], ["Al", "4a", 0, 0, 0], ["O", "4c", 0.4758, 0.25, 0.5869], ["O", "8d", 0.2051, 0.5457, 0.705]], "relaxed_in": "B3LYP", "starting_structure": "a calculated one from the Materials Project", "before_relaxation": {"space_group": "Pnma", "cell": {"a": 5.317, "b": 7.372, "c": 5.176}, "sites": [["Y", "4c", 0.0523, 0.25, 0.4881], ["Al", "4a", 0, 0, 0], ["O", "4c", 0.4787, 0.25, 0.5832], ["O", "8d", 0.2066, 0.5439, 0.7063]]}}, "values": {"volume_Å3_per_atom": 10.38, "density_g_per_cm3": 5.24, "formation_energy_eV_per_atom": -3.659, "band_gap_eV": 7.73, "least_direct_gap_eV": 7.75, "magnetic_order": "none"}, "notes_on_the_results": {"notes": ["Relaxed YAlO₃: space group Pnma, 20 atoms in the primitive cell, 10.38 Å³ per atom, 5.24 g/cm³", "Neighbours: Y has 8 O at 2.26 to 2.60 Å [1 more O at 3.02 Å]. Al has 6 O (2 at 1.91, 2 at 1.92 and 2 at 1.94 Å) [AlO₆ octahedron]. O1 has 2 Al at 1.91 Å (152° apart) and 2 Y at 2.26 and 2.32 Å. O2 has 2 Al at 1.92 and 1.94 Å (151° apart) and 3 Y (1 at 2.29, 1 at 2.47 and 1 at 2.60 Å). The shortest Y–Al distance is 3.02 Å, Y–Y 3.65 Å and Al–Al 3.71 Å.", "Formation energy: −3.659 eV per atom, from hcp Y (space group P6_3/mmc, antiferromagnetic in the lowest state that our search found in B3LYP, unlike the real metal), fcc Al (space group Fm-3m) and O₂ molecules.", "Magnetism: no moments.", "r²SCAN had relaxed the crystal to 10.18 Å³ per atom.", "Band gap (B3LYP): 7.73 eV, indirect, from Γ to a point near k = (0, 0, 0.2). At their nearest, the two edges' k-points lie 0.24 Å⁻¹ apart. The least direct gap is 7.75 eV, at Γ. On this structure r²SCAN's gap is 6.26 eV, and its least direct gap is 6.29 eV. Here k is in the reciprocal axes of the conventional cell."]}, "run_times": {"this_calculation": ["r²SCAN single point, 4 runs (20 atoms): from 4 s (3×3×3 k-mesh) to 16 s (200 k-points) on 4 vCPUs, summing to 45 s.", "r²SCAN relaxation (20 atoms, 54 k-points, 5 steps): 21 s on 4 vCPUs (Intel Xeon Platinum 8259CL).", "B3LYP relaxation (20 atoms, 3×3×3 k-mesh, 5 steps): 30 s on 16 vCPUs (Intel Xeon).", "r²SCAN single point with band energies (20 atoms, 54 k-points, bands at 73 k-points): 20 s on 16 vCPUs (Intel Xeon).", "r²SCAN single point with band energies (20 atoms, 54 k-points, bands at 11 k-points): 8 s on 4 vCPUs (Intel Xeon).", "B3LYP single point with band energies (20 atoms, 24 k-points, bands at 3 k-points): 10 s on 16 vCPUs (AMD EPYC).", "Together these used 21 vCPU-minutes."]}}